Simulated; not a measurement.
{"formula": "ZnTe", "space_group": "F-43m", "property": "point defect", "of": {"defect": "N on Te's site"}, "method": {"name": "r²SCAN+rVV10 supercell at one k-point, searched from several starting structures in PBEsol, corrected for its size, and set against HSE06's band edges, with the energies of the states that are stable or nearly so from a larger supercell of 128 atoms", "program": "VASP 6.6.1, with our DFT code for the band edges and the permittivity, and pydefect 0.10.1 for the correction", "known_error": "Twenty-four acceptors' levels were 0.26 eV from measured ones on average, and mostly too deep; formation energies were 0.5 eV off for Schottky and Frenkel pairs, nearly all in halides, and a like calculation of neutral oxygen vacancies was 0.8 eV off; those tests had no larger supercell, with which 21 acceptors' error fell from 0.22 to 0.16 eV."}, "notes": ["Charges from +1 to −1 were calculated, in a supercell of 54 atoms whose images lie 12.9 Å apart. There, at one mean-value k-point, away from Γ, VASP relaxed eight defect structures with PBEsol, and then, with r²SCAN+rVV10, the best at each charge that the defect held. A relaxation stops, often at its first step in the second functional, once it is predicted to gain under 4 meV more in the first or 8 meV in the second, and that gain is counted. One that runs out of steps may have up to 50 meV left. The size correction (after Kumagai and Oba) uses a static permittivity of 10.3.", "N₂ is taken as no richer than at 1000 K and 1 bar, and all else is at 0 K.", "Only the nearest neighbours are listed, so longer bonds may be left out.", "The remaining notes are on the crystal's structure and ground state.", "The gap in r²SCAN+rVV10 is typically 20 to 30% too narrow, by our tests.", "With spin–orbit coupling a gap in r²SCAN+rVV10 is usually too narrow, so it needn't be nearer the real one than the gap without."], "caution": "Some of these results are doubtful; see the notes after them.", "values": {"host_band_gap_eV": 2.32, "stable_charges": [0, -1], "transition_levels": [{"charges": "0/-1", "above_valence_band_eV": 0.08, "below_conduction_band_eV": 2.24, "kind": "shallow acceptor"}], "formation_energy_with_fermi_level_at_valence_band_top_eV": {"0": 2.64, "-1": 2.72}, "formation_energy_with_fermi_level_in_mid_gap_eV": 1.56, "growth_for_these_energies": {"favours_the_defect": "most", "chemical_potentials_from_elements_at_0_K_eV": {"N": -1.03, "Te": -1.07}, "in_equilibrium_with": ["N₂ gas at 1000 K and 1 bar", "elemental Zn"]}}, "structure": {"cell": {"a": 6.082}, "sites": [["Zn", "4a", 0, 0, 0], ["Te", "4c", 0.25, 0.25, 0.25]], "relaxed_in": "r²SCAN+rVV10", "starting_structure": "a measured one from the Crystallography Open Database"}, "ground_state": {"method": "r²SCAN+rVV10", "program": "our DFT code", "energy_above_hull_meV_per_atom": 0, "magnetic_order": "none"}, "notes_on_the_results": {"notes": ["Aligned by the mean electrostatic potential, HSE06's valence-band top lies 0.26 eV below r²SCAN+rVV10's, and its conduction-band bottom 0.22 eV above r²SCAN+rVV10's, whose gap is 1.84 eV with the supercell's settings. These values leave out spin–orbit coupling, which narrows the ground state's gap by 0.28 eV. Unless it is said below, a deep level stays put while those edges move, so its depth changes by that edge's shift.", "With r²SCAN+rVV10, VASP also relaxed the states that are stable or nearly so in a larger supercell, of 128 atoms whose images lie 17.2 Å apart, and corrected them likewise. That changed their energies by −0.18 eV at −1. The results include those changes, while the structures and any other state's energy are the first cell's. Counting from the valence-band top, the first cell alone gave (0/−1) shallow, about 0.076 eV from the valence-band top by a hydrogen-like model. A still larger cell might move the formation energy by up to as much again, either way.", "The level (0/−1) is shallow: no deeper state of its hole was found by a search that began in PBEsol, and a hydrogen-like model with a calculated band mass of 0.59 free-electron masses binds it by roughly 0.076 eV.", "At a charge of −1, it has 4 Zn at 1.99 Å, where Te had 4 Zn at 2.63 Å.", "With the Fermi level at the valence-band top, the formation energy is 4.06 eV at a charge of +1. By these runs that charge is never stable, and in a larger cell the defect may not keep it."]}, "run_times": {"this_property": ["Our DFT code, r²SCAN single point, 2 runs (2 atoms): 4 s (6×6×6 k-mesh) and 5 s (9×9×9 k-mesh) on 4 vCPUs (AMD EPYC).", "Our DFT code, r²SCAN single point with band energies, 3 runs (2 atoms): from 3 s (6×6×6 k-mesh, bands at 9 k-points) to 4 s (6×6×6 k-mesh, bands at 45 k-points) on 4 vCPUs (AMD EPYC), summing to 10 s.", "Our DFT code, HSE06 single point with band energies (2 atoms, 6×6×6 k-mesh, bands at 3 k-points): 14 s on 16 vCPUs (AMD EPYC).", "Our DFT code, r²SCAN DFPT Γ-point phonons, permittivity and Born charges with their ground state (2 atoms, 7×7×7 k-mesh, 7×7×7 k-mesh for the density and further k-points of its own for the field's response): 13 s on 4 vCPUs (AMD EPYC).", "pydefect, finite-size charge corrections, 8 runs: 1 to 3 s each on 4 vCPUs, summing to 20 s.", "Its runs, timed or not, include those on the perfect crystal, and any on an element, but not those behind its hull of competing phases."]}}